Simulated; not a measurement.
{"film": "CoSi", "face": "CoSi(100)", "precursor": "CoCp(CO)2", "co_reactants": ["SiH3CH3"], "abbreviations": {"CpH": "cyclopentadiene, C5H6", "Cp": "cyclopentadienyl, C5H5"}, "about": "A calculated cycle of thermal atomic layer deposition (ALD), in growth on one face of the film itself, so it says nothing of nucleation on another material. Its values are calculated, and use a measurement only where they say so. The precursor and the process may never have been tried, and volatility wasn't calculated. * marks an adsorbed species, (g) a gas and (s) a solid. Formulas show which atoms are joined, and no multiple bonds.", "caveat": "In rev-vdW-DF2's tests of this slab with Cl, CO and an adatom, a finer k-mesh than the energies' moved an energy of adsorption by up to 0.008 eV (0.5%), a wider cell (where the site was the same) by 0.005 eV (0.3%), and more held layers by 0.01 eV (0.7%), where the percentages are of those energies' mean size. The clean slab has no moment in rev-vdW-DF2, but r²SCAN+rVV10 has a magnetic state that is 20 meV an atom lower, which isn't used.", "series": ["Thermal ALD on CoSi(100) with SiH3CH3, in which the metal's precursor changes", "Thermal ALD on CoSi(100) from CoCp(CO)2, in which the co-reactant changes", "Thermal ALD from CoCp(CO)2 and SiH3CH3, in which the film or its face changes"], "conditions": "CoCp(CO)2 at 10 Pa for 2 s, then SiH3CH3 at 100 Pa for 10 s, each followed by 5 s in vacuum.", "method": {"slab": "The slab was cut from the crystal at rev-vdW-DF2's lattice (a = 4.419 Å), and is 7.5 Å thick, with its lowest 50% of atoms held and Co and Si outermost. In rev-vdW-DF2 it had the lowest surface energy, by only 1 to 3%, of 29 endings of 6 low-index faces that aren't polar, each in its smallest cell, at chemical potentials midway between those of the film's equilibria with its two neighbouring solids.", "dft": "Plane-wave PAW DFT in our DFT code. Each adsorbed fragment and each step was calculated alone on a slab about 11 to 14 Å wide. Learned potentials proposed poses and paths, and rev-vdW-DF2 gave the structures and the adsorbates' harmonic vibrations. r²SCAN+rVV10, optB88-vdW and RPBE are single points on those. optB88-vdW is close kin to rev-vdW-DF2, so their agreement shows little. RPBE has no dispersion, and can leave a molecule unbound on those structures, which acts as a false barrier to its landing, so its kinetics means little for bulky precursors. r²SCAN+rVV10 would make this slab a magnet, so for states with a moment it ran without spin, and rev-vdW-DF2's change with spin was added. ", "network": "The steps were listed by rule: the loss of each ligand, the scissions of small fragments, chosen transfers of H and of ligands, and the ways to volatile products. A step outside that list may be faster. A metal complex or silane that any of our cycles doses is taken only in the pose in which it lands, even where a step makes it on the face. Some have a form that is lower by 0.2 to about 2 eV, so such a step can be far too slow. A larger ligand breaks down only by the one or two routes that a rough search with the learned potential PET-MAD found easiest, and takes H in one order. That choice matters: for one Ru precursor, adding other cycles' carbon fragments cut the growth 7 to 600 times, and the precursor's own deposition thousands of times.", "rates": "Harmonic transition-state theory, on the adsorbates' own modes less a saddle's lowest, with those under 50 cm⁻¹ raised to that, and ideal gases with their full entropy. There's no tunnelling, and equivalent paths count once. Diffusion and a molecule's landing in its adsorbed state are assumed to have no barrier. An atom joins or leaves a solid, with no barrier, as a bare adatom. On a flat face a lone one usually lies well above the solid, so the last ligand may leave more easily at a real step or island. A metal atom can also do so with one of the face's O, as at a kink, and in a further run with one halogen. Either can give etching, which may or may not be real. Where DFT's layers of a compound film's own elements, or of Al or Zn, gather into islands, atoms also pass straight between those and the solids, which can speed etching as well as growth, though a step's values are a lone adatom's. Other atoms first have to leave theirs.", "simulation": "Our own mean-field rate equations, with 15 sites a nm² and nothing fitted to measurements, ran from the clean face for up to 100 cycles. Residues can go on building up for thousands, so even a growth that isn't marked as still changing may later fall, or stop. By-products never return, one with a metal, Si or B but no C or H leaves no faster than its vapour pressure in that functional allows (where it isn't also a reactant, and the calculated solids and 100 Pa of O2 can make it up; RPBE's is often many powers of ten above the others', and can give false etching), and the face keeps its structure. In a cycle, residues stay on top and block the face, and a solid that their chemical potentials favour is only noted. The precursor was also run by itself, on the steps that all its cycles on this face share, and once more with its metal's carbides, nitrides, oxides and phosphides free to grow and one atomic layer of the film within reach. Any carbon of its own can also become graphite, with no barrier, in a third such run, and in no other. In those three its own O, and its N except on a nitride, are crowded as its other fragments are. No other solid has a surface of its own, so the model can miss the growth of an oxide that ends a real window. The cycles ended sooner only where they repeated exactly, or were very slow to integrate. Any others are marked as still changing if their deposit varied by over 5% plus 0.005 atoms a nm² in the last 30, unless they swing. A swing's mean can depend on the time steps. The metal and each calculated compound of the film's two elements can grow, with no barrier to nucleation or to mixing, though a bare metal atom reaches a compound only through its pure solid, and one atomic layer of the earlier film can react in each cycle, or in the whole of a reactant's run by itself. Many windows rest on that depth. Si or B that nothing takes up stays adsorbed, so its dose limits itself by assumption. Bare foreign adatoms that are under 1e-20 a site name no solid, unless the face also holds islands of them, or bare carbon chains.", "crowding": "A fragment's binding weakens as in DFT's layers of it, or of one with the same two or more atoms other than H, and steeply beyond the densest, which a small cell can make too sharp for a large ligand. Any other, and NH3, is raised by the layer's spreading pressure times its van der Waals footprint, and if it's volatile by at most its binding. Any attraction in DFT's layers is left out, unless single atoms gather into islands. A gas with a calculated vapour pressure counts as volatile above 1e-4 Pa, a sharp switch that can itself start or stop the growth. Only this cycle's own layers lend their curves, so another cycle on this face may crowd the same fragment differently. A molecule that may lie on top of the layer takes almost no room, so one that evaporates slowly can pile up past a layer. A metal complex's saddle is raised as its reactants are, and any other by the mean of its two sides. There are no hydrogen bonds between unlike species, so NH3 and H2O are hindered too much. In 5678 of our rev-vdW-DF2 calculations of a fragment or a saddle in a layer of another, made after this rule was chosen, the mean rise was 0.52 eV, and 0.80 eV by this rule, whose mean error was 0.50 eV (77% of the rises' mean size). 40% of those layers were of O, CO, Cl or F, and 75% on pure metals. A full layer can jam, since a step's products need their whole size in it, which can give a false lack of growth. Growth can be very sensitive to those sizes: making one residue 7% smaller cut one cycle's a hundredfold, and giving fragments that differ only in H their own sizes, in place of one, moved some onsets by over 200 K, in several functionals alike. The model also assumes that H crowds only H, that bare metal atoms crowd only each other, that a co-reactant's own O, N, halogen, Si, B, Al or Zn species crowd only each other (but for O beside a halide or oxide precursor), and that all the rest crowd each other. In DFT's layers those groups do crowd each other. The assumption stands in for a real layer's defects and for reactions on top of it, so the groups' amounts can add up to more than a real face holds. One further run has a single group. Where a layer was calculated in two cells, and its lone fragment binds more strongly in the wider one than in the narrower, that gain is left out, as is any smaller repulsion."}, "checks_against_measurements": ["This model missed our pass mark against published processes (70% of each outcome right, and temperatures within 50 K, better than guessing their median and 75% in order). So did an earlier version, whose cases guided its changes. It ran at its own doses, on flat faces, and is fitted to no case, but wasn't built blind to any. Growth counted, self-limited or not, at any temperature that the paper tried, unless one foreign solid stayed favoured. The figures are rev-vdW-DF2's. Its new cases are too few for a pass. Of 6 processes that grew the metal, it grew it in 3, but all of those are just old cases with one more dose. In 6 that grew an oxide or a nitride, it grew no metal, but nothing else either. For 7 precursors, its temperatures of decomposition were a mean 219 K from the published ones (42% of the absolute temperature; +162 K with its sign), or 120 K (23%; +40 K) if their carbon can become graphite, against 85 K for guessing their median. Many of the published ones are only upper bounds, and one is disputed. On the old cases, which are no test of the changes, it grew the metal in 19 of the 24 that did (RPBE in 4, and rev-vdW-DF2 in 2 if every adsorbate crowds every other), and wrongly in 3 of the 11 that didn't. It was off by 78 K (16%; +58 K) in 18 lowest reported temperatures of growth, against 47 K for guessing, and by 267 K (50%; +255 K) in 8 of decomposition, or 126 K (24%; +37 K) with graphite, against 86 K. Temperatures outside 50 to 650 °C count as those ends, and without graphite 9 of the 15 precursors didn't decompose below 650 °C. Most of the processes that grew the metal burn the ligands of Ru, Rh or Ir, and none confirms the model's growth from a chloride, or of a silicide or an aluminide.", "Against the tabulated enthalpies of 26 whole reactions of 12 precursors (halides, carbonyls and RuO₄), for each molecule of precursor, the mean absolute error was 1.57 eV (47% of the mean size) in rev-vdW-DF2, 1.59 (47%) in r²SCAN+rVV10, 1.94 (57%) in optB88-vdW and 1.76 (52%) in RPBE. Every one was too far uphill in every method, so the methods' spread doesn't show this error. VASP repeated three of them in all but RPBE, and was a further 0.05 to 0.36 eV uphill (2% to 13% of the error). In rev-vdW-DF2, 93 differences between them of over 0.3 eV (5.1 on average) were 15% off, and 95% had the right sign. So rev-vdW-DF2 missed our pass mark (0.5 eV and 15%). For 3 that burn two precursors' ligands, the mean absolute error was 5.53 eV (8.9% of the mean size) in rev-vdW-DF2, 4.46 (7.1%) in r²SCAN+rVV10, 5.67 (9.1%) in optB88-vdW and 4.88 (7.8%) in RPBE. So rev-vdW-DF2 missed our pass mark (the same).", "Against 15 barriers of small molecules on Ru, Rh, Ir and NiAl, derived from measurements (three are those of functionals that match molecular beams, one of them RPBE), the mean absolute error was 0.41 eV (46% of the mean size) in rev-vdW-DF2, 0.50 (55%) in r²SCAN+rVV10, 0.35 (39%) in optB88-vdW and 0.16 (18%) in RPBE. On average rev-vdW-DF2 put the 7 from the gas 0.56 eV (77%) too low, the 5 splittings on the surface 0.29 eV (31%) too low and the 3 recombinations 0.28 eV (22%) too high. In rev-vdW-DF2, 29 differences between them of over 0.2 eV (0.87 on average) were 58% off, and 86% had the right sign. So rev-vdW-DF2 missed our pass mark (0.2 eV and 25%, with differences under 50% off and 85% right in sign). RPBE met it. Trends between faces are barely tested. No measured case had a halogen, a precursor or a large ligand, or was on Mo or a silicide.", "Against 9 binding energies of H, O and small molecules on Ru, Rh and Ir, derived from measurements, the mean absolute error was 0.33 eV (29% of the mean size) in rev-vdW-DF2, 0.49 (43%) in r²SCAN+rVV10, 0.33 (29%) in optB88-vdW and 0.29 (25%) in RPBE. In rev-vdW-DF2, all of them were too strong. RPBE's error is mostly that of NH₃ and two alkanes, which it binds too weakly or not at all. In rev-vdW-DF2, 7 differences between them of over 0.2 eV (0.61 on average) were 25% off, and 100% had the right sign. So rev-vdW-DF2 missed our pass mark (0.2 eV and 25%, with differences under 50% off and 85% right in sign). Trends between faces are barely tested. No measured case had a halogen, a precursor or a large ligand, or was on Mo or a compound."], "this_network": {"fragments": 78, "steps": {"with a saddle": 105, "with no saddle on their lowest proposed path": 4, "with an estimated top": 2}, "layers": 16}, "how_steps_are_given": "Each functional's list is the reaction energy and the barrier (electronic, in eV), and log10 of the rate constant per second at 200, 300 and 400 °C. All are for the bare face, and count from reactants that lie apart, so crowding changes them. A rate is the constant times each reactant's coverage, and a landing's is for one site at its dose's pressure. The bonds and the prefactor are rev-vdW-DF2's, and the prefactor goes with the electronic barrier at 300 °C. The lists of fastest steps rank only scissions, chosen transfers and desorption, and not additions or most other reverse steps, which may be faster.", "cycle": {"simulation": "rev-vdW-DF2's at 425 °C", "outcome": "self-limited growth, off the film's composition, with solid C favoured", "its last cycle's balance for each Co atom, to two figures, without traces but with side reactions, which an endless supply of gas can make huge": "CoCp(CO)2(g) + 2 SiH3CH3(g) → CoSi2(s) + 3.5 C2H2(g) + 2 CO(g) + 5 H2(g)", "route": "One closed route along that cycle's net flows, for one unit of CoSi2. Others run beside it, so its net reaction needn't be the balance.", "net": {"reaction": "CoCp(CO)2(g) + 2 SiH3CH3(g) → CoSi2(s) + 7/2 C2H2(g) + 2 CO(g) + 5 H2(g)", "electronic energy, and free energy at 200, 300 and 400 °C with each gas at 1 bar, in eV": {"rev-vdW-DF2": [9.23, 3.65, 2.66, 1.66], "r²SCAN+rVV10": [9.96, 4.37, 3.39, 2.39], "optB88-vdW": [9.25, 3.66, 2.68, 1.68], "RPBE": [8.96, 3.37, 2.39, 1.39]}, "agreement": "The functionals agree on the sign at 300 °C, where they differ by up to 1.00 eV, or 36% of its mean size.", "by_other_methods": {"about": "Enthalpy at 298 K, partly from measurement. The gases and the solid's free atoms are in each method, in Gaussians, with rev-vdW-DF2's vibrations. The atoms condense by their elements' measured enthalpies of sublimation (CRC Handbook, 2000), and a compound forms from its elements in rev-vdW-DF2. It has no spin–orbit coupling, whose lowering of a heavy atom would put deposition further downhill. No rate or simulation uses it. Against the tabulated enthalpies of 12 reductions of gaseous halides and oxides by H₂, the mean absolute error was 0.46 eV (20% of the mean size) in ωB97M-V, 0.55 (23%) in ωB97M(2) and 0.35 (15%) in CCSD(T). So ωB97M-V missed our pass mark (0.5 eV and 15%). On the 26 reactions by which the slabs' methods were checked, the mean absolute error was 0.72 eV (21% of the mean size) in ωB97M-V, 0.85 (25%) in ωB97M(2) and 0.32 (9.4%) in CCSD(T). On the 3 that burn ligands, the mean absolute error was 1.68 eV (2.7% of the mean size) in ωB97M-V, 1.68 (2.7%) in ωB97M(2) and 0.32 (2.1%) in CCSD(T) (on the 1 that gave a value). No scored case had Rh or Ir. The double hybrid ωB97M(2) can break down on Ni and Co complexes: it gives 4.0 eV for Ni(CO)4 → Ni + 4 CO, over twice CCSD(T)'s 1.9. No scored case had Co.", "enthalpy_at_25_°C_eV": {"ωB97M-V": 6.67, "ωB97M(2)": 9.55}}}, "doses": [{"dose": "CoCp(CO)2", "sum": "CoCp(CO)2(g) + 1/2 C2* + 2 Si* → CoSi2(s) + 3/2 C2H2(g) + CHCHC* + 2 CO(g)", "steps": [{"step": "CoCp(CO)2(g) → CoCp(CO)2*", "rev-vdW-DF2": [-2.22, 0.0, 3.8, 3.7, 3.7], "r²SCAN+rVV10": [-2.5, 0.0, 3.8, 3.7, 3.7], "optB88-vdW": [-2.27, 0.0, 3.8, 3.7, 3.7], "RPBE": [-0.79, 0.0, 3.8, 3.7, 3.7]}, {"step": "CoCp(CO)2* → CoCp(CO)* + CO*", "rev-vdW-DF2": [-1.27, 0.24, 10.6, 10.9, 11.2], "r²SCAN+rVV10": [-1.41, 0.32, 9.7, 10.2, 10.6], "optB88-vdW": [-1.16, 0.36, 9.3, 9.9, 10.3], "RPBE": [-1.19, 0.53, 7.5, 8.4, 9.0], "bonds_at_the_saddle": "Co–C 2.40 Å", "log10_prefactor": 13.1}, {"step": "CoCp(CO)* → Co(Cp)* + CO*", "rev-vdW-DF2": [-0.64, 0.2, 10.7, 11.0, 11.3], "r²SCAN+rVV10": [-0.68, 0.31, 9.5, 10.0, 10.4], "optB88-vdW": [-0.66, 0.2, 10.6, 11.0, 11.3], "RPBE": [-0.76, 0.36, 8.9, 9.6, 10.1], "bonds_at_the_saddle": "Co–C 2.27 Å", "log10_prefactor": 12.8}, {"step": "Co(Cp)* → Co(cyclo[CCHCHCHCH])* + H*", "rev-vdW-DF2": [0.63, 0.87, 4.4, 5.8, 6.8], "r²SCAN+rVV10": [0.63, 0.87, 4.5, 5.9, 6.9], "optB88-vdW": [0.67, 0.96, 3.6, 5.1, 6.2], "RPBE": [0.76, 1.04, 2.7, 4.4, 5.6], "bonds_at_the_saddle": "C–H 1.75 Å", "log10_prefactor": 13.5}, {"step": "Co(cyclo[CCHCHCHCH])* → Co* + cyclo[CCHCHCHCH]*", "note": "Its lowest proposed path had no saddle. Any further barrier is the height of a pose on that path over the lowest one.", "rev-vdW-DF2": [1.32, 2.02, -6.6, -2.8, -0.1], "r²SCAN+rVV10": [1.53, 2.31, -9.6, -5.3, -2.3], "optB88-vdW": [1.29, 1.92, -5.5, -1.9, 0.6], "RPBE": [1.28, 1.76, -3.8, -0.5, 1.9], "log10_prefactor": 15.0}, {"step": "cyclo[CCHCHCHCH]* → cyclo[CCCHCHCH]* + H*", "rev-vdW-DF2": [0.58, 0.73, 7.0, 8.0, 8.8], "r²SCAN+rVV10": [0.56, 0.69, 7.5, 8.4, 9.1], "optB88-vdW": [0.7, 0.89, 5.3, 6.6, 7.6], "RPBE": [0.79, 1.02, 3.9, 5.5, 6.6], "bonds_at_the_saddle": "C–H 1.80 Å", "log10_prefactor": 14.5}, {"step": "cyclo[CCCHCHCH]* → CHCHCCCH*", "rev-vdW-DF2": [0.08, 1.25, 0.6, 2.8, 4.4], "r²SCAN+rVV10": [0.0, 1.3, 0.1, 2.4, 4.0], "optB88-vdW": [0.1, 1.31, 0.0, 2.4, 4.0], "RPBE": [0.04, 1.34, -0.3, 2.1, 3.8], "bonds_at_the_saddle": "C–C 2.25 Å", "log10_prefactor": 13.9}, {"step": "CHCHCCCH* → CHCHC* + CHC*", "rev-vdW-DF2": [0.75, 1.19, 1.1, 3.3, 4.8], "r²SCAN+rVV10": [0.73, 1.21, 0.9, 3.1, 4.7], "optB88-vdW": [0.63, 1.11, 2.0, 4.0, 5.4], "RPBE": [0.61, 1.19, 1.1, 3.3, 4.8], "bonds_at_the_saddle": "C–C 2.17 Å", "log10_prefactor": 13.8}, {"step": "C2* + H* → CHC*", "times": "1/2", "rev-vdW-DF2": [-0.45, 0.38, 9.4, 10.1, 10.6], "r²SCAN+rVV10": [-0.34, 0.38, 9.4, 10.1, 10.6], "optB88-vdW": [-0.58, 0.42, 9.0, 9.8, 10.3], "RPBE": [-0.64, 0.43, 8.8, 9.6, 10.2], "bonds_at_the_saddle": "C–H 1.66 Å", "log10_prefactor": 13.4}, {"step": "CHC* + H* → C2H2*", "times": "3/2", "rev-vdW-DF2": [-0.6, 0.18, 10.6, 10.9, 11.1], "r²SCAN+rVV10": [-0.57, 0.17, 10.8, 11.1, 11.3], "optB88-vdW": [-0.53, 0.3, 9.3, 9.9, 10.3], "RPBE": [-0.45, 0.52, 7.1, 8.0, 8.7], "bonds_at_the_saddle": "C–H 1.78 Å", "log10_prefactor": 12.5}, {"step": "C2H2* → C2H2(g)", "times": "3/2", "rev-vdW-DF2": [2.07, 2.07, -4.1, -0.4, 2.2], "r²SCAN+rVV10": [2.26, 2.26, -6.2, -2.1, 0.7], "optB88-vdW": [1.93, 1.93, -2.7, 0.8, 3.2], "RPBE": [1.34, 1.34, 3.7, 6.0, 7.7], "log10_prefactor": 17.8}, {"step": "CO* → CO(g)", "times": "2", "rev-vdW-DF2": [2.08, 2.08, -5.6, -1.9, 0.6], "r²SCAN+rVV10": [2.26, 2.26, -7.5, -3.5, -0.7], "optB88-vdW": [2.04, 2.04, -5.2, -1.6, 0.9], "RPBE": [1.72, 1.72, -1.7, 1.3, 3.4], "log10_prefactor": 16.4}, {"step": "Co* → Co(s)", "note": "r²SCAN+rVV10's energy is left out, since the adatom's borrowed change with spin wouldn't cancel against the solid's own. That functional's simulation still uses it.", "reaction_energy_eV": {"rev-vdW-DF2": -1.12, "optB88-vdW": -1.08, "RPBE": -0.96}}, {"step": "1/2 Co(s) + Si* → 1/2 CoSi2(s)", "times": "2", "reaction_energy_eV": {"rev-vdW-DF2": -0.59, "r²SCAN+rVV10": -0.55, "optB88-vdW": -0.58, "RPBE": -0.57}}]}, {"dose": "SiH3CH3", "sum": "2 SiH3CH3(g) + CHCHC* → 2 C2H2(g) + 5 H2(g) + 1/2 C2* + 2 Si*", "steps": [{"step": "SiH3CH3(g) → SiH3CH3*", "times": "2", "rev-vdW-DF2": [-1.22, 0.0, 5.1, 5.0, 5.0], "r²SCAN+rVV10": [-1.47, 0.0, 5.1, 5.0, 5.0], "optB88-vdW": [-1.11, 0.0, 5.1, 5.0, 5.0], "RPBE": [-0.52, 0.0, 5.1, 5.0, 5.0]}, {"step": "SiH3CH3* → SiH2CH3* + H*, with no saddle by assumption", "times": "2", "note": "Many starts of SiH3CH3* fell apart as they relaxed on the learned potential PET-MAD, so the simulation lets it split and rejoin with no saddle, beside any path that has one. DFT didn't test that.", "reaction_energy_eV": {"rev-vdW-DF2": -0.27, "r²SCAN+rVV10": -0.32, "optB88-vdW": -0.18, "RPBE": -0.16}}, {"step": "SiH2CH3* → SiHCH3* + H*", "times": "2", "rev-vdW-DF2": [-0.05, 0.13, 12.2, 12.4, 12.5], "r²SCAN+rVV10": [-0.12, 0.08, 12.7, 12.8, 12.8], "optB88-vdW": [0.0, 0.18, 11.7, 11.9, 12.1], "RPBE": [-0.06, 0.09, 12.6, 12.7, 12.8], "bonds_at_the_saddle": "Si–H 2.21 Å", "log10_prefactor": 13.5}, {"step": "SiHCH3* → SiCH3* + H*", "times": "2", "rev-vdW-DF2": [0.29, 0.29, 10.3, 10.9, 11.4], "r²SCAN+rVV10": [0.37, 0.37, 9.5, 10.2, 10.8], "optB88-vdW": [0.29, 0.29, 10.4, 11.0, 11.4], "RPBE": [0.28, 0.28, 10.5, 11.1, 11.5], "bonds_at_the_saddle": "Si–H 2.55 Å", "log10_prefactor": 13.5}, {"step": "SiCH3* → CH3* + Si*", "times": "2", "rev-vdW-DF2": [0.19, 0.9, 3.4, 5.0, 6.1], "r²SCAN+rVV10": [0.23, 1.08, 1.5, 3.4, 4.8], "optB88-vdW": [0.2, 0.88, 3.6, 5.2, 6.3], "RPBE": [0.33, 1.01, 2.2, 4.1, 5.3], "bonds_at_the_saddle": "C–Si 2.40 Å", "log10_prefactor": 13.0}, {"step": "CH3* → CH2* + H*", "times": "2", "rev-vdW-DF2": [0.46, 0.5, 8.5, 9.3, 9.9], "r²SCAN+rVV10": [0.53, 0.57, 7.9, 8.8, 9.4], "optB88-vdW": [0.46, 0.53, 8.2, 9.1, 9.7], "RPBE": [0.51, 0.57, 7.9, 8.8, 9.4], "bonds_at_the_saddle": "C–H 1.79 Å", "log10_prefactor": 13.8}, {"step": "CH2* → CH* + H*", "times": "2", "rev-vdW-DF2": [0.2, 0.61, 7.7, 8.6, 9.3], "r²SCAN+rVV10": [0.07, 0.6, 7.8, 8.7, 9.4], "optB88-vdW": [0.24, 0.69, 6.8, 7.9, 8.7], "RPBE": [0.38, 0.79, 5.8, 7.1, 8.0], "bonds_at_the_saddle": "C–H 1.73 Å", "log10_prefactor": 14.0}, {"step": "CHCHC* → CHC* + CH*", "rev-vdW-DF2": [0.82, 1.8, -5.2, -1.9, 0.4], "r²SCAN+rVV10": [0.73, 1.83, -5.5, -2.2, 0.2], "optB88-vdW": [0.71, 1.74, -4.5, -1.4, 0.9], "RPBE": [0.78, 1.8, -5.1, -1.9, 0.4], "bonds_at_the_saddle": "C–C 1.90 Å", "log10_prefactor": 13.9}, {"step": "CHCHC* + CH* → CHCHCHC*", "times": "3/2", "rev-vdW-DF2": [-0.61, 0.88, 3.7, 5.3, 6.5], "r²SCAN+rVV10": [-0.52, 1.01, 2.3, 4.2, 5.5], "optB88-vdW": [-0.63, 0.82, 4.3, 5.9, 6.9], "RPBE": [-0.5, 0.95, 2.9, 4.7, 6.0], "bonds_at_the_saddle": "C–C 2.04 Å", "log10_prefactor": 13.1}, {"step": "CHCHCHC* + CH* → CHCHCHCCH*", "times": "3/2", "rev-vdW-DF2": [0.15, 1.43, -1.4, 1.3, 3.2], "r²SCAN+rVV10": [0.32, 1.68, -4.0, -0.9, 1.3], "optB88-vdW": [0.19, 1.47, -1.7, 1.0, 2.9], "RPBE": [0.05, 1.24, 0.7, 3.0, 4.6], "bonds_at_the_saddle": "C–C 2.10 Å", "log10_prefactor": 13.9}, {"step": "CHC* → C2* + H*", "times": "1/2", "rev-vdW-DF2": [0.45, 0.83, 5.3, 6.6, 7.5], "r²SCAN+rVV10": [0.34, 0.72, 6.4, 7.6, 8.4], "optB88-vdW": [0.58, 1.0, 3.5, 5.1, 6.3], "RPBE": [0.64, 1.08, 2.6, 4.4, 5.7], "bonds_at_the_saddle": "C–H 1.66 Å", "log10_prefactor": 13.9}, {"step": "CHCHCHCCH* + H* → CHCHCHCHCH*", "times": "3/2", "rev-vdW-DF2": [-0.5, 0.33, 9.7, 10.4, 10.9], "r²SCAN+rVV10": [-0.44, 0.45, 8.4, 9.3, 10.0], "optB88-vdW": [-0.64, 0.27, 10.4, 10.9, 11.3], "RPBE": [-0.82, 0.14, 11.8, 12.1, 12.3], "bonds_at_the_saddle": "C–H 1.64 Å", "log10_prefactor": 13.3}, {"step": "CHCHCHCHCH* → (Cp)*", "times": "3/2", "rev-vdW-DF2": [-0.24, 0.84, 4.6, 6.1, 7.2], "r²SCAN+rVV10": [-0.14, 0.94, 3.5, 5.2, 6.4], "optB88-vdW": [-0.25, 0.84, 4.6, 6.1, 7.2], "RPBE": [-0.38, 0.77, 5.3, 6.7, 7.7], "bonds_at_the_saddle": "C–C 2.30 Å", "log10_prefactor": 13.5}, {"step": "(Cp)* → cyclo[CCHCHCHCH]* + H*", "times": "3/2", "rev-vdW-DF2": [0.32, 1.12, 2.5, 4.3, 5.6], "r²SCAN+rVV10": [0.24, 1.03, 3.4, 5.1, 6.2], "optB88-vdW": [0.4, 1.32, 0.3, 2.5, 4.0], "RPBE": [0.44, 1.47, -1.2, 1.2, 3.0], "bonds_at_the_saddle": "C–H 1.81 Å", "log10_prefactor": 14.1}, {"step": "cyclo[CCHCHCHCH]* → cyclo[CCCHCHCH]* + H*", "times": "3/2", "values": "as above"}, {"step": "cyclo[CCCHCHCH]* → CHCHCCCH*", "times": "3/2", "values": "as above"}, {"step": "CHCHCCCH* → CHCHC* + CHC*", "times": "3/2", "values": "as above"}, {"step": "CHC* + H* → C2H2*", "times": "2", "values": "as above"}, {"step": "C2H2* → C2H2(g)", "times": "2", "values": "as above"}, {"step": "2 H* → H2*", "times": "5", "rev-vdW-DF2": [-0.21, 0.22, 11.6, 12.0, 12.3], "r²SCAN+rVV10": [-0.26, 0.16, 12.2, 12.5, 12.7], "optB88-vdW": [-0.2, 0.26, 11.1, 11.6, 11.9], "RPBE": [-0.21, 0.26, 11.1, 11.6, 11.9], "bonds_at_the_saddle": "H–H 1.97 Å", "log10_prefactor": 13.9}, {"step": "H2* → H2(g)", "times": "5", "rev-vdW-DF2": [0.66, 0.66, 8.5, 9.6, 10.3], "r²SCAN+rVV10": [0.83, 0.83, 6.6, 8.0, 9.0], "optB88-vdW": [0.59, 0.59, 9.2, 10.2, 10.8], "RPBE": [0.44, 0.44, 10.8, 11.5, 11.9], "log10_prefactor": 15.3}]}]}, "competing_reactions": {"fastest_steps_of_each_reactant_and_ligand": {"CoCp(CO)2*": [{"step": "CoCp(CO)2* → Co(cyclo[CCHCHCHCH])(CO)2* + H*", "rev-vdW-DF2": [-0.24, 0.12, 12.7, 12.7, 12.7], "r²SCAN+rVV10": [-0.3, 0.07, 13.0, 13.1, 13.0], "optB88-vdW": [-0.17, 0.24, 11.4, 11.6, 11.8], "RPBE": [-0.13, 0.34, 10.4, 10.8, 11.1], "bonds_at_the_saddle": "C–H 1.51 Å", "log10_prefactor": 13.7}, {"step": "CoCp(CO)2* → CoCp(CO)* + CO*", "values": "as above"}, {"step": "CoCp(CO)2* → Co(CO)2* + (Cp)*", "note": "Its lowest proposed path only rose, with no saddle, so the barrier is a lower bound for that path.", "rev-vdW-DF2": [-0.47, 0.7, 6.1, 7.2, 8.1], "r²SCAN+rVV10": [-0.35, 0.83, 4.7, 6.1, 7.1], "optB88-vdW": [-0.43, 0.66, 6.5, 7.5, 8.3], "RPBE": [-0.38, 0.86, 4.4, 5.9, 6.9], "log10_prefactor": 13.4}, {"step": "CoCp(CO)2* → CoCp(CO)2(g)", "rev-vdW-DF2": [2.22, 2.22, -4.8, -0.8, 2.0], "r²SCAN+rVV10": [2.5, 2.5, -7.7, -3.2, -0.1], "optB88-vdW": [2.27, 2.27, -5.3, -1.2, 1.6], "RPBE": [0.79, 0.79, 10.5, 11.8, 12.7], "log10_prefactor": 18.7}], "SiH3CH3*": [{"step": "SiH3CH3* → SiH2CH3* + H*, with no saddle by assumption", "values": "as above"}, {"step": "SiH3CH3* → SiH2CH3* + H*", "rev-vdW-DF2": [-0.27, 0.2, 11.6, 11.9, 12.1], "r²SCAN+rVV10": [-0.32, 0.23, 11.3, 11.7, 12.0], "optB88-vdW": [-0.18, 0.23, 11.3, 11.6, 11.9], "RPBE": [-0.16, 0.22, 11.3, 11.7, 12.0], "bonds_at_the_saddle": "Si–H 2.55 Å", "log10_prefactor": 13.7}, {"step": "SiH3CH3* → SiH3CH3(g)", "rev-vdW-DF2": [1.22, 1.22, 3.9, 6.0, 7.5], "r²SCAN+rVV10": [1.47, 1.47, 1.2, 3.8, 5.6], "optB88-vdW": [1.11, 1.11, 5.0, 7.0, 8.3], "RPBE": [0.52, 0.52, 11.3, 12.2, 12.7], "log10_prefactor": 16.7}], "(Cp)*": [{"step": "(Cp)* → cyclo[CCHCHCHCH]* + H*", "values": "as above"}, {"step": "(Cp)* → CHCHCHCHCH*", "rev-vdW-DF2": [0.24, 1.07, 2.2, 4.1, 5.4], "r²SCAN+rVV10": [0.14, 1.08, 2.1, 4.0, 5.4], "optB88-vdW": [0.25, 1.09, 2.0, 3.9, 5.3], "RPBE": [0.38, 1.15, 1.4, 3.4, 4.8], "bonds_at_the_saddle": "C–C 2.30 Å", "log10_prefactor": 13.5}], "CO*": [{"step": "CO* → CO(g)", "values": "as above"}, {"step": "CO* → C* + O*", "rev-vdW-DF2": [1.45, 2.74, -16.5, -11.6, -8.1], "r²SCAN+rVV10": [1.52, 2.84, -17.6, -12.5, -8.9], "optB88-vdW": [1.36, 2.79, -17.1, -12.0, -8.5], "RPBE": [2.04, 3.03, -19.7, -14.2, -10.3], "bonds_at_the_saddle": "C–O 1.86 Å", "log10_prefactor": 12.5}]}, "the_precursor_alone": {"about": "One dose and purge of the precursor on the clean face at 400 °C, in rev-vdW-DF2's simulation.", "gases_given_off_less_taken_up_per_nm2": {"CO(g)": 8.4, "CoCp(CO)2(g)": -4.2, "H2(g)": 3.5, "C2H2(g)": 2.4}, "left_on_each_nm2": {"CHCHC*": 3.2, "C2*": 1.1, "cyclo[CCCHCHCH]*": 0.4, "CHCHCCCH*": 0.35, "CHCHCHC*": 0.14}, "one_of_its_routes": "CoSi(s) + CoCp(CO)2(g) → Co2Si(s) + C2H2(g) + CHCHC* + 2 CO(g) + 1/2 H2(g)", "steps": [{"step": "CoCp(CO)2(g) → CoCp(CO)2*", "values": "as above"}, {"step": "CoCp(CO)2* → CoCp(CO)* + CO*", "values": "as above"}, {"step": "CoCp(CO)* → Co(Cp)* + CO*", "values": "as above"}, {"step": "Co(Cp)* → Co(cyclo[CCHCHCHCH])* + H*", "values": "as above"}, {"step": "Co(cyclo[CCHCHCHCH])* → Co* + cyclo[CCHCHCHCH]*", "values": "as above"}, {"step": "cyclo[CCHCHCHCH]* → cyclo[CCCHCHCH]* + H*", "values": "as above"}, {"step": "cyclo[CCCHCHCH]* → CHCHCCCH*", "values": "as above"}, {"step": "CHCHCCCH* → CHCHC* + CHC*", "values": "as above"}, {"step": "CHC* + H* → C2H2*", "values": "as above"}, {"step": "C2H2* → C2H2(g)", "values": "as above"}, {"step": "CO* → CO(g)", "times": "2", "values": "as above"}, {"step": "2 H* → H2*", "times": "1/2", "values": "as above"}, {"step": "H2* → H2(g)", "times": "1/2", "values": "as above"}, {"step": "Co* → Co(s)", "values": "as above"}, {"step": "2 CoSi(s) → Co2Si(s) + Si*", "reaction_energy_eV": {"rev-vdW-DF2": 0.94, "r²SCAN+rVV10": 0.9, "optB88-vdW": 0.84, "RPBE": 0.96}}, {"step": "Co(s) + Si* → CoSi(s)", "reaction_energy_eV": {"rev-vdW-DF2": -1.09, "r²SCAN+rVV10": -0.94, "optB88-vdW": -1.0, "RPBE": -1.05}}]}, "by_thermodynamics": {"about": "Each reactant's most favourable overall reaction by itself or with the film, whatever its rate, among the calculated solids and this network's gases, by rev-vdW-DF2's free energy at 300 °C.", "CoCp(CO)2": {"reaction": "3 CoSi(s) + CoCp(CO)2(g) → 2 Co2Si(s) + SiO2(s) + 23/4 C(s) + 5/4 CH4(g)", "electronic energy, and free energy at 200, 300 and 400 °C with each gas at 1 bar, in eV": {"rev-vdW-DF2": [-7.04, -6.59, -6.5, -6.4], "r²SCAN+rVV10": [-7.79, -7.34, -7.25, -7.15], "optB88-vdW": [-7.5, -7.05, -6.96, -6.86], "RPBE": [-5.27, -4.82, -4.73, -4.63]}, "agreement": "The functionals agree on the sign at 300 °C, where they differ by up to 2.52 eV, or 40% of its mean size."}, "SiH3CH3": {"reaction": "SiH3CH3(g) → SiC(s) + 3 H2(g)", "electronic energy, and free energy at 200, 300 and 400 °C with each gas at 1 bar, in eV": {"rev-vdW-DF2": [-0.01, -1.2, -1.38, -1.57], "r²SCAN+rVV10": [0.08, -1.11, -1.29, -1.48], "optB88-vdW": [0.03, -1.17, -1.35, -1.53], "RPBE": [0.6, -0.59, -0.77, -0.96]}, "agreement": "The functionals agree on the sign at 300 °C, where they differ by up to 0.61 eV, or 51% of its mean size."}}, "decomposition_in_the_gas": {"method": "Single points in Gaussian bases in our DFT code, on PBE0-D3(BJ) structures, for the single steps that a search with the learned potential OrbMol-v2 found likeliest. Saddles have transition-state theory's rates, and bonds that break without one a ceiling, from rejoining at every collision. The rates are for 10 Pa of the vapour in 100 Pa of N2, and are forward ones alone, so less is lost where the products rejoin. Surfaces, chains and routes of several steps aren't counted, and can be far faster. Against 5 measured rates of silanes' and aluminium alkyls' eliminations at high pressure, the rates were off by a mean factor of 18.1 in ωB97M-V, 19.8 in PBE0-D3(BJ) and 86.0 in r²SCAN-D4. As free-energy barriers, in ωB97M-V, 8 differences between them of over 0.2 eV (0.68 on average) were 29% off, and 100% had the right sign. So ωB97M-V missed our pass mark (tenfold, with differences under 50% off and 85% right in sign). No transition metal's rate was checked, nor the slowing at low pressure. These rates aren't in the simulation.", "CoCp(CO)2": {"fastest_at_400_°C": "CoCp(CO)2 → CoCp(CO) + CO", "doubts": ["Some of these results are doubtful; see the notes after them."], "log10 of a ceiling on the calculated channels' forward rate per second at 200, 300 and 400 °C": {"ωB97M-V": [4.1, 5.4, 6.0], "PBE0-D3(BJ)": [2.8, 4.5, 5.5], "r²SCAN-D4": [-2.6, 1.0, 3.4], "ωB97M(2)": [-14.5, -8.8, -4.8], "CCSD(T)": [-1.1, 2.2, 4.2]}, "notes_on_the_results": {"doubts": ["The fastest channel, CoCp(CO)2 → CoCp(CO) + CO, needs a change of spin, so its real rate may be lower by many powers of ten.", "ωB97M-V's energy of CoCp(CO)2 → CoCp(CO) + CO is 66 kJ/mol below CCSD(T)'s 187 (both electronic), so the main value is unsure.", "The energy of CoCp(CO)2 → CoCp(CO) + CO by ωB97M(2) lies 108 kJ/mol outside the other functionals' 121 to 201 (all electronic). Either side may be wrong."]}}, "SiH3CH3": {"fastest_at_400_°C": "SiH3CH3 → SiHCH3 + H2", "doubts": ["This molecule is one of the check's. At 915 °C and high pressure, ωB97M-V's rate for single molecules is 1.8 times too slow."], "log10 of the calculated channels' forward rate per second at 200, 300 and 400 °C": {"ωB97M-V": [-14.1, -9.2, -5.7], "PBE0-D3(BJ)": [-12.9, -8.2, -4.9], "r²SCAN-D4": [-12.6, -7.9, -4.7], "ωB97M(2)": [-15.1, -10.0, -6.4], "CCSD(T)": [-14.6, -9.5, -6.0]}}}}, "simulated_growth": {"about": "Simulated every 25 °C. Growth is the metal's atoms a nm² in the last cycle, and counts from 0.15. It's unlimited, as in chemical vapour deposition, if it's over 30 or if a dose of the precursor by itself still deposits over a quarter as much after 200 to 1,900 s of it, on the shared steps, which lack any traps or routes that this cycle's add. That deposit may then still be changing, by tenfold or more. What one reactant deposits otherwise is named at about that share, and etching is a net loss of the metal. Such rates assume an endless supply of gas. Self-limited growth needn't be saturated, since the cycle may clear the residues that stop a reactant by itself. A window is where growth is self-limited, the metal's share of the deposit is within 9 at.% of the film's, the precursor doesn't go on depositing with its residues, and no foreign solid is named. One is named only if it's favoured at the end of every dose (in unlimited growth, of the precursor's), among the elements and the incomplete set of compounds, nearly all binary, that were calculated. The face also has to hold over one atom a nm² of each of its foreign elements, even if only in whole ligands, so a solid may be favoured within a window too. Of several, the one that gains most for each of its atoms is named, though another may be more stable. All four functionals put every checked deposition from a halide, a carbonyl or RuO4 too far uphill, by about half of its enthalpy's mean size, so a lack of growth, or etching, may be false even where they agree.", "doubt": "Any metal from the precursor by itself grows at this compound face's rates, though it would soon cover the face, so such growth may be false. The precursor's carbon has no sink in the model's main runs, so any that stays shuts the face, and limits the growth by assumption. A lack of deposition by the precursor alone, or a window's upper end, is therefore no sign that it's stable. In the other limit, if its carbon can also become graphite with no barrier, which may be too easy, the precursor alone first goes on depositing at 425 °C in rev-vdW-DF2. Only bare C atoms and chains become graphite, so any other fragments can jam the face, and delay that by over 100 K.", "rev-vdW-DF2": {"outcomes": {"50 to 400 °C": "no growth of CoSi, with solid C favoured", "425 to 600 °C": "self-limited growth, off the film's composition, with solid C favoured", "625 °C": "self-limited growth, off the film's composition, with solid C favoured; the precursor by itself deposits more if its residues can form Co3C (which is unstable to its elements at 300 °C, and so stands for an impure film)", "650 °C": "self-limited growth, off the film's composition, with solid C favoured"}, "°C": [100, 150, 200, 250, 300, 350, 400], "Co in a cycle": [0, 0, 0, 0, 0.0058, 0, 0.1], "Si in a cycle": [0, 0, 0, 0, 0.012, 0, 0.21], "Co from the precursor alone, with no sink for its carbon": [0, 0, 0, 0, 0.023, 0, 0], "Co from the precursor alone, if its residues can form solids, and its carbon graphite, with no barrier": [0, 0, 0, 0, 0.025, 0, 0.0055], "still_changing_in_the_last_cycle": "300 °C", "C left in broken ligands by its first dose": [12, 9.6, 15, 18, 18, 17, 16], "at_400_°C_where_the_cycles_give_no_growth": {"left_on_each_nm2": {"Si*": 15, "CHCHCHC*": 2.6, "C2*": 1.5, "CHCHC*": 0.64}, "most_limiting_step": "C2H2* → C2H2(g), in the dose and purge of SiH3CH3. Its barrier on the bare face is 2.07 eV. Made ten times faster both ways, it raises the growth a few cycles later from 0.1 to 0.34, the most of 28 tried that pile up no residue. Over the last 20 of 200 more cycles the mean growth is 0.33 with that haste, and 0.1 without."}}, "r²SCAN+rVV10": {"outcomes": {"50 °C": "no growth of CoSi, with solid C favoured", "75 °C": "no growth of CoSi, with solid SiC favoured", "100 to 400 °C": "no growth of CoSi, with solid C favoured", "425 to 575 °C": "no growth of CoSi, with solid SiC favoured", "600 to 650 °C": "self-limited growth, off the film's composition, with solid SiC favoured"}, "°C": [100, 150, 200, 250, 300, 350, 400], "Co in a cycle": [0, 0, 0, 0, 0, 0.0086, 0], "Si in a cycle": [0, 0, 0, 0, 0, 0.017, 0], "Co from the precursor alone, with no sink for its carbon": [0, 0, 0, 0, 0, 0, 0.021], "Co from the precursor alone, if its residues can form solids, and its carbon graphite, with no barrier": [0, 0, 0, 0, 0, 0, 0.022], "still_changing_in_the_last_cycle": "375 °C", "C left in broken ligands by its first dose": [9.1, 12, 12, 14, 17, 17, 17], "at_400_°C_where_the_cycles_give_no_growth": {"left_on_each_nm2": {"Si*": 15, "CHCHCHC*": 3.4, "CHCHC*": 0.81}, "most_limiting_step": "CHCHCHC* + CH* → CHCHCHCCH*, in the dose and purge of SiH3CH3. Its barrier on the bare face is 1.68 eV. Made ten times faster both ways, it raises the growth a few cycles later from 0.0021 to 0.0052, the most of 23 tried that pile up no residue. Over the last 20 of 200 more cycles the mean growth is 0.0026 with that haste, and 0.0014 without."}}, "optB88-vdW": {"outcomes": {"50 to 375 °C": "no growth of CoSi, with solid C favoured", "400 to 450 °C": "self-limited growth, off the film's composition, with solid C favoured", "475 to 575 °C": "self-limited growth, off the film's composition, with solid C favoured; the precursor by itself deposits more if its residues can form Co3C (which is unstable to its elements at 300 °C, and so stands for an impure film)", "600 to 650 °C": "self-limited growth, off the film's composition, with solid C favoured; a dose converts or removes nearly all of the main solid within reach, so the amounts may depend on that assumed depth; the precursor by itself deposits more if its residues can form Co3C (which is unstable to its elements at 300 °C, and so stands for an impure film)"}, "°C": [100, 150, 200, 250, 300, 350, 400], "Co in a cycle": [0, 0, 0, 0.011, 0, 0, 0.5], "Si in a cycle": [0, 0, 0, 0.021, 0.0062, 0, 1.0], "Co from the precursor alone, with no sink for its carbon": [0, 0, 0, 0, 0.0051, 0, 0], "Co from the precursor alone, if its residues can form solids, and its carbon graphite, with no barrier": [0, 0, 0, 0, 0.0084, 0, 5.1], "still_changing_in_the_last_cycle": "275 °C", "C left in broken ligands by its first dose": [11, 7.9, 14, 17, 17, 16, 16], "at_375_°C_where_the_cycles_give_no_growth": {"left_on_each_nm2": {"Si*": 14, "CHCHCHC*": 3.7, "CHCHC*": 0.34, "C2*": 0.099}, "most_limiting_step": "C2H2* → C2H2(g), in the dose and purge of SiH3CH3. Its barrier on the bare face is 1.93 eV. Made ten times faster both ways, it raises the growth a few cycles later from 0.046 to 0.24, the most of 27 tried that pile up no residue. Over the last 20 of 200 more cycles the mean growth is 0.24 with that haste, and 0.046 without."}}, "RPBE": {"outcomes": {"50 to 300 °C": "no growth of CoSi, with solid C favoured", "325 to 650 °C": "self-limited growth, off the film's composition, with solid C favoured"}, "°C": [100, 150, 200, 250, 300, 350, 400], "Co in a cycle": [0, 0, 0, 0.0078, 0.097, 0.9, 2.7], "Si in a cycle": [0.0063, 0, 0, 0.016, 0.19, 1.8, 5.4], "Co from the precursor alone, with no sink for its carbon": [0.0062, 0, 0, 0.0054, 0.0059, 0.0053, 0.01], "Co from the precursor alone, if its residues can form solids, and its carbon graphite, with no barrier": [0.0062, 0, 0.0094, 0.024, 0, 2.9, 16], "still_changing_in_the_last_cycle": "125 and 225 °C", "C left in broken ligands by its first dose": [7.3, 6.8, 11, 12, 13, 13, 10], "at_300_°C_where_the_cycles_give_no_growth": {"left_on_each_nm2": {"Si*": 13, "CHCHCCCH*": 1.2, "CHCHC*": 0.86, "cyclo[CCCHCHCH]*": 0.63}, "most_limiting_step": "CHC* + H* → C2H2*, in the dose and purge of SiH3CH3. Its barrier on the bare face is 0.52 eV. Made ten times faster both ways, it raises the growth a few cycles later from 0.097 to 0.25, the most of 22 tried that pile up no residue. Over the last 20 of 200 more cycles the mean growth is 0.24 with that haste, and 0.097 without."}}, "rev-vdW-DF2, if every adsorbate crowds every other": {"50 to 425 °C": "no growth of CoSi, with solid C favoured", "450 °C": "no growth of CoSi", "475 to 650 °C": "no growth of CoSi; the precursor by itself deposits more if its residues can form Co3C (which is unstable to its elements at 300 °C, and so stands for an impure film)"}}, "one_simulated_cycle": {"about": "Cycle 23 of rev-vdW-DF2's simulation at 425 °C, on each nm². Only the largest amounts are given.", "doses": [{"dose": "CoCp(CO)2", "gases_given_off_less_taken_up": {"CO(g)": 0.84, "C2H2(g)": 0.62, "CoCp(CO)2(g)": -0.42, "H2(g)": 0.017}, "left_after_its_purge": {"Si*": 14, "C2*": 2.8, "CHCHCHC*": 1.6, "CHCHC*": 0.88, "cyclo[CCCHCHCH]*": 0.096, "CHCHCCCH*": 0.086}, "change_in_solids": {"CoSi2(s)": 0.42}}, {"dose": "SiH3CH3", "gases_given_off_less_taken_up": {"H2(g)": 2.1, "C2H2(g)": 0.84, "SiH3CH3(g)": -0.84}, "left_after_its_purge": {"Si*": 15, "C2*": 3.0, "CHCHCHC*": 1.6, "CHCHC*": 0.45, "cyclo[CCCHCHCH]*": 0.084, "CHCHCCCH*": 0.076}, "change_in_solids": {}}]}, "simulated_window_up_to_400_°C": {"rev-vdW-DF2": "none", "r²SCAN+rVV10": "none", "optB88-vdW": "none", "RPBE": "none", "agreement": "No functional has one.", "rev-vdW-DF2, if every adsorbate crowds every other": "none", "self-limited growth, without the window's other conditions": {"rev-vdW-DF2": "none", "r²SCAN+rVV10": "none", "optB88-vdW": "400 °C", "RPBE": "325 to 400 °C"}}}